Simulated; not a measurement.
{"formula": "Sr3B2S6", "space_group": "C2/c", "property": "point defect", "of": {"defect": "Nd on Sr's site", "site": ["Sr", "8f", 0.1628, 0.4862, 0.5868]}, "method": {"name": "HSE06 supercell at one k-point, with the atoms held where r²SCAN left them after a search in PBEsol, and corrected for its size, with the 4f electrons of Nd held in the core, as many as Nd³⁺ has", "program": "VASP 6.6.1, with our DFT code for the band gap and the permittivities, and pydefect 0.10.1 for the correction", "known_error": "This sort of defect wasn't checked systematically, but donors' levels deeper than 0.1 eV were 0.3 eV from measured ones on average, and anion vacancies' 0.5 eV; any level at which the 4f shell of Nd gains or loses an electron is missing, and so is any charge that needs one."}, "notes": ["Charges from +1 to −1 were calculated, in a supercell of 66 atoms whose images lie 10.2 Å apart. There, at one mean-value k-point, away from Γ, VASP relaxed twelve defect structures with PBEsol, and then, with r²SCAN, the best at each charge that the defect held. A relaxation stops, often at its first step in the second functional, once it is predicted to gain under 4 meV more in the first or 8 meV in the second, and that gain is counted. One that runs out of steps may have up to 50 meV left. The size correction (after Kumagai and Oba) uses a static permittivity of 8.8 to 9.2 by axis. Of two sites it is on the one that is lowest at a charge of +1, by 0.06 eV in PBEsol. Its other charges were started only there, and on another site its levels may differ.", "Only the nearest neighbours are listed, so longer bonds may be left out.", "The remaining notes are on the crystal's structure and ground state.", "The gap in r²SCAN is typically 20 to 30% too narrow, by our tests."], "caution": "Some of these results are doubtful; see the notes after them.", "structure": {"cell": {"a": 10.241, "b": 6.646, "c": 15.512, "beta": 102.3}, "sites": [["Sr", "4e", 0, 0.0192, 0.25], ["Sr", "8f", 0.1628, 0.4862, 0.5868], ["B", "8f", 0.1386, 0.3967, 0.8649], ["S", "8f", 0.0744, 0.2027, 0.9294], ["S", "8f", 0.111, 0.3416, 0.3923], ["S", "8f", 0.2218, 0.3069, 0.7801]], "relaxed_in": "r²SCAN", "starting_structure": "a measured one from the Crystallography Open Database"}, "values": {"host_band_gap_eV": 3.3, "stable_charges": [1, 0], "further_charges_may_be_stable": true, "transition_levels": [{"charges": "+1/0", "above_valence_band_eV": 2.71, "below_conduction_band_eV": 0.59}]}, "ground_state": {"method": "r²SCAN", "program": "our DFT code", "energy_above_hull_meV_per_atom": 0, "magnetic_order": "none"}, "notes_on_the_results": {"notes": ["VASP then ran HSE06 on four of the defect's structures and on the perfect cell, with the atoms held. Those are the states that were stable in r²SCAN or might become so, and the hybrid hasn't tested any other charge. The valence-band top is the perfect cell's highest level, moved by r²SCAN's step from its k-point to the true top, and the gap of 3.3 eV is HSE06's by our DFT code.", "As the Fermi level rises through the gap, the defect's charge goes from +1 to 0. (+1/0) lies 2.71 eV above the valence-band top and 0.59 eV below the conduction-band bottom. No negative state was found to be stable in the gap (but no starting structure put a second electron into the first one's distortion).", "Counting from the valence-band top, the study from r²SCAN's energies, in the same gap, has (+1/0) at 2.47 eV. That study's energy at a charge of 0 isn't plain r²SCAN's, whose self-interaction tends to spread a carrier. The trapped electron's energy is taken from its orbital, as calculated in the same structure without that carrier.", "At a charge of +1, it has 8 S at 2.90 to 3.06 Å and 3 B at 3.30 to 3.41 Å, where Sr had 8 S at 3.03 to 3.18 Å and 3 B at 3.38 to 3.49 Å. At a charge of 0, with one unpaired electron and 66% of the atoms' spin on one Nd, it has 8 S at 2.94 to 3.09 Å and 3 B at 3.34 to 3.43 Å, where Sr had 8 S at 3.03 to 3.18 Å and 3 B at 3.38 to 3.49 Å.", "With self-interaction taken out, the study in r²SCAN traps an electron 0.83 eV from the conduction-band bottom, at a charge of 0. Methods can differ by half an eV or more on such a carrier, even on one structure.", "The 4f electrons of Nd are held in the core, so any band edge, level or trapping that they would bring is left out. At a charge of −1 the extra electrons spread widely from each of the search's usual starting structures that settled in PBEsol, whose conduction band lies too low. So four distorted starting structures were relaxed again at a k-point where that band lies 0.09 eV higher. The lowest structure that kept those electrons localised was relaxed in r²SCAN at the usual k-point, and kept them there too.", "HSE06 often makes so wide a gap too narrow, by a few tenths of an eV or, in the widest, by over 2 eV, so levels may lie further from one edge or both than is given, and one just inside the true gap may be missed."]}, "run_times": {"this_property": ["Our DFT code, r²SCAN single point (22 atoms, 24 k-points): 12 s on 4 vCPUs (AMD EPYC).", "Our DFT code, HSE06 single point with band energies (22 atoms, 30 k-points, bands at 4 k-points): 2.3 min on 32 vCPUs (AMD EPYC).", "Our DFT code, r²SCAN single point with band energies (22 atoms, 36 k-points, bands at 4 k-points): 18 s on 4 vCPUs (AMD EPYC).", "Our DFT code, r²SCAN DFPT Γ-point phonons, permittivity and Born charges with their ground state (22 atoms, 32 k-points, further k-points of its own for the field's response): 81 s on 16 vCPUs (AMD EPYC).", "pydefect, finite-size charge corrections, 20 runs: 2 to 5 s each on 4 vCPUs (AMD EPYC), summing to 56 s.", "Its runs, timed or not, include those on the perfect crystal, and the semilocal search for the defect's structures."]}}